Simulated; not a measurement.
{"title": "Selective deposition: Hf(NMe₂)₄ [tetrakis(dimethylamido)hafnium] on a layer of the inhibitor SiMe₃(OMe) [methoxytrimethylsilane] on amorphous HfO₂ with 6.7 OH per nm²", "layer": {"each_molecule_binds_by": "SiMe₃(OMe) + H* → SiC₃H₉* + CH₄O", "note": "The layer is taken as given here, whether or not it would form and last at a process's temperature."}, "notation": "A star marks what is bound to the surface, and an inhibitor's group is written as its formula in square brackets.", "series": [{"series": "Selective deposition: Hf(NMe₂)₄ [tetrakis(dimethylamido)hafnium] on a layer of SiMe₃(OMe) [methoxytrimethylsilane] on each surface", "what_changes": "the surface"}, {"series": "Selective deposition: each precursor on a layer of SiMe₃(OMe) [methoxytrimethylsilane] on amorphous HfO₂ with 6.7 OH per nm²", "what_changes": "the precursor"}, {"series": "Selective deposition: Hf(NMe₂)₄ [tetrakis(dimethylamido)hafnium] on a layer of each inhibitor on amorphous HfO₂ with 6.7 OH per nm²", "what_changes": "the inhibitor"}], "method": {"slab": "The slab was cut from a glass that the learned potential PET-MAD-S 1.6 quenched from the melt, and that r²SCAN+rVV10 relaxed to zero stress. Its lower part is held, and carries three split water molecules. That potential placed the water, and annealed the slab, and r²SCAN+rVV10 then chose among several forms. Learned potentials proposed the layer's packing. For this record DFT relaxed all but the 49 held atoms of the slab's 141 (Hf₂₈Si₃C₉H₃₈O₆₃), in a periodic cell of 11.05 by 10.82 Å at 92° (1.19 nm²) that is 32.5 Å high. Those atoms and that height are the full layer's.", "dft": "Plane-wave PAW DFT, with a cutoff of 540 eV (around which the plane waves fade out), the Γ point alone, Gaussian smearing of 0.01 eV and a dipole correction. Each gas is one molecule in a box, at the same cutoff. Structures were converged on r²SCAN+rVV10's own forces, to 0.05 eV/Å, or at worst 0.1, unless a doubt says otherwise, by our optimiser, in which a learned potential only chooses the next point. Each energy is then a single point with a search for lower electronic states, magnetic ones included. The values in HSE06-D3(BJ), optB88-vdW, rev-vdW-DF2 and ωB97M-V are such single points on r²SCAN+rVV10's structures, and not those methods' own minima or saddles.", "search": "The structures were proposed by the potential PET-MAD (PET-MAD-S 1.6, learned from r²SCAN without spin), with D3(BJ) added. For binding, the whole precursor was dropped on the layer from up to 32 starts, and the lowest were briefly annealed with the layer. A reaction's own start counts as bound too, unless the potential's way in to it has a hump that would hinder it. A lower start behind such a hump is noted, or listed as a reaction if it binds by over 1.8 eV. Each search's energies count from the lowest, in DFT, of a few forms of the layer alone, among them any lower one that it had itself made. These reactions were searched, unless a note says otherwise: the sort that is fastest on the clean face and up to two others, at the roomiest places that the layer leaves, and the likeliest of a few sorts of attack on the inhibitor. For each, the precursor was lowered into the layer from up to 32 starts, held with its bonds half made, and annealed. The lowest structures were climbed to saddles, or scanned along those bonds. Where the top was low, the precursor was also drawn back out by stages, to look for a higher point on its way in. DFT then converged the best path's top and its products, but didn't follow the path between them. A saddle has a negative curvature in DFT along the reacting bonds, and may have soft unstable motions besides. Where none was reached, the top is a structure that springs held, without the springs' energy, which can lie above or below the true saddle. Where the way in has a top too, the values are for the one whose free energy at 500 K is estimated to be higher, and each rate takes whichever is higher by its own method and temperature. A second learned potential also annealed some of the best structures, and its structure is used where DFT found that clearly lower. A lower pose or path, or another reaction altogether, may exist.", "states": "All of these are r²SCAN+rVV10's, unless a key names another method. An atom's number is its place in the cell, and a bonded neighbour is any atom within about 1.3 times the sum of the covalent radii, which at a saddle can be a mere contact. Energies count from the surface before the step, with any arriving gas far away. A slab's gap and edges are those of the whole thin slab at its k-points, surface states and underside included, so they aren't the material's own. The dipole is the whole cell's, and is positive where its positive end is on top. The room above a site is the mean distance to the inhibitors' nearest heavy atom from points 1.5, 3 and 4.5 Å above it, each counted up to 6 Å. Positions are those of the precursor and the atoms that hold it, with the vacuum along +z.", "rates": "Rates are by transition-state theory, from each named method's energies on r²SCAN+rVV10's structures, with a value for each temperature. The spread is the range of the methods' logarithms. rev-vdW-DF2 and optB88-vdW are close kin, so their agreement shows little. Gases are ideal, with their translation, rigid rotation, symmetry number and spin. Calculated vibrations are r²SCAN+rVV10's harmonic ones, of the whole molecule and of the surface's light atoms that it engages. A small imaginary one counts as real, and any under 50 cm⁻¹ is raised to that. Estimated vibrations come from a rule of ours, which turns a gas's rigid motions into soft vibrations and is fitted to calculated ones, so their prefactors are only typical ones. On 919 calculated states, most of them outside that fit, it misses the free energy's thermal part by 12% on average (about 13-fold in a rate at 280 °C), and by far more with bulky ligands, so it's shifted to match a like calculated state where there is one. For a bulky precursor that is bonded or reacting on an insulator's layer, that shift instead comes from fits of ours to how tightly its structure is held, made on about 4,000 calculated states. With each face left out in turn, they miss those states' thermal part by 5% on average (about threefold in a rate at 250 °C). They're less sure in the most crowded states, and at a top that is no saddle. Every site is taken to cover 0.2 nm², to match the calculated one, to ignore its neighbours and to trap each molecule that strikes it while it's empty. Desorption follows from that by detailed balance. “At once” marks a constant over kT/h, about 10¹³ s⁻¹, where this theory fails and no spread is given. A reaction's rate is how fast an unreacted site is converted for good, if that were its only reaction. A product can fall back until its by-product leaves, or until a further step uses it up, which is assumed to take a second. Only the time that a site spends unreacted is counted, so a rate can exceed that step's. A reaction with no barrier, whose product lies below the bound molecule, is taken straight from the gas, with no wait as that molecule, so its rate is an upper limit. The rate includes the wait for a molecule, so it can't exceed the collisions, and methods that all reach that limit may still differ on the barrier. Tunnelling, other conformers and a weakly bound molecule's free gliding are left out, so the spread isn't the whole error. These are single steps on an ideal face, and not rates of growth."}, "known_errors": ["This method's transition states missed our check against measurements: r²SCAN+rVV10 put 18 of 19, mostly of small molecules on silicon and metals, lower against the gas than experiments do, and was off by 0.38 eV on average (76% of their mean size, or 3.7 decades in a rate at 250 °C), and rev-vdW-DF2 by 0.30 eV (59%). A second check judged r²SCAN+rVV10's mean errors by pass marks that we fixed beforehand. Its measurements are mostly of small molecules, and its desorptions mostly of weakly bound ones, near 200 K. The 55 free-energy barriers to desorption from metals were 22% off, mostly too high, which passes, but is no better than guessing one value for all (rev-vdW-DF2 was 30% off, mostly too low, and misses). Without Au and Ag r²SCAN+rVV10's error is 32%, which would miss. The 31 on bare oxides and graphite were 18% off, which passes (rev-vdW-DF2 was 29% off, and misses). The 20 prefactors of desorption were 1.5 decades off, mostly too high, which only just passes, but is no better than guessing one value for all. The 16 free-energy barriers to a first reaction on metals were 26% off, mostly too low, which misses (rev-vdW-DF2 was 26% off, mostly too low, and misses). The 14 free-energy barriers to a layer's decomposition on metals were 51% off, mostly too high, which misses, and is no better than guessing one value for all (rev-vdW-DF2 was 50% off, and misses). The worst was four times too high, in a perfect layer that left its fragments no free site, and 3 more layers gave no value. The 10 chances that a precursor reacts at a collision were 4.2 decades off, too high in 8, which misses, and is no better than guessing one value for all (rev-vdW-DF2 was 4.0 decades off, too high in 8, and misses). About half of those references are our estimates from the dose that saturates a face, whereas the calculation is for its best site. The 12 chances that H₂ or CH₄ reacts at a collision with a metal were 1.6 decades off, too high in 12, which passes (rev-vdW-DF2 was 1.0 decades off, too high in 10, and passes). The 43 full layers' densities were 27% off, which misses. On metals the outcome was right for 42 of 43 molecules that react on heating, and 18 of 27 that leave whole, which misses. Another 5 of its slowest cases hadn't ended. No rate was checked for a precursor of Mo, Ru or Hf, on a native oxide, or for any precursor on a layer.", "The layer is one packing in a small periodic cell, on an ideal slab, and a missing molecule repeats in every cell. A real layer has a range of gaps, and boundaries and dirt, and can spread aside to make room. A co-reactant can also change it, as by hydrolysing a silane's remaining ligands. So these numbers don't say whether a real film grows. No barrier in a layer has been checked against a measurement.", "Forty cases on layers were searched again, from another seed and with twice the effort. In r²SCAN+rVV10, 76 bound states moved by 0.06 eV on average (5% of the binding), and three were lower by 0.2 to 0.9 eV. 126 reactions' tops moved by 0.15 eV (13% of their mean distance from the gas's level): 12 were lower by 0.2 to 1.3 eV, and 14 higher by 0.2 to 1.0. So the fastest rate at 250 °C moved over a hundredfold on 17 of 75 faces. Both searches share their potentials and their rules for sites, and can miss the same path.", "Outside the rates, energies are electronic ones, extrapolated to no smearing, with no zero-point, thermal or entropy terms and no spin–orbit coupling. They hold for this slab and coverage, and the slab's size wasn't varied for this case.", "These are calculated steps on ideal slabs, and no forecast of whether or where a film grows, even where the methods agree. A rule that we built on such steps called 22 of 50 published cases of selective deposition rightly (44%), where always saying “no selectivity” gets 25."], "doubts": ["This is one patch of 1.2 nm² of one glass, whose sites differ from each other and from other patches'."], "on_the_full_layer": {"the_layer_alone": {"room_above_the_roomiest_site_Å": 3.7, "gap_eV": {"r²SCAN+rVV10": 4.37, "HSE06-D3(BJ)": 5.4}, "band_edges_from_the_vacuum_eV": {"r²SCAN+rVV10": {"highest_filled": -5.55, "lowest_empty": -1.17}, "HSE06-D3(BJ)": {"highest_filled": -6.23, "lowest_empty": -0.84}}, "dipole_e_Å": 0.6}, "binding": {"value": {"quantity": "adsorption energy of the whole precursor, which is negative where it binds", "eV": {"r²SCAN+rVV10": -0.89, "HSE06-D3(BJ)": -1.02, "optB88-vdW": -1.17, "rev-vdW-DF2": -0.7, "ωB97M-V": -1.05}, "agreement": "The slab's 5 methods with dispersion agree on the sign, and span 0.47 eV, or 53% of r²SCAN+rVV10's value."}, "held_by": "no bond or hydrogen bond, going by distances", "shortest_distances_Å": {"its H to an inhibitor's H": 2.1}, "height_of_its_Hf_above_the_undisturbed_layer's_highest_heavy_atom_Å": 0.5, "bader_charge_of_the_bound_molecule_e": 0.0}, "reactions": [{"sort": "exchange of its NMe₂ with the face's O–H", "equation": "O–H* + Hf(NMe₂)₄ → O–Hf(NMe₂)₃* + HNMe₂", "outcome": "DFT converged a saddle, which in the learned potential leads from the whole precursor to the products. The top of the way in is no saddle, but a structure with the precursor's bonds to the surface held as at the start of the learned potential's path, which was the highest point on its way in.", "doubts": ["Some of these results are doubtful; see the notes after them."], "values": [{"quantity": "energy of the saddle, from the layer and the gas apart", "eV": {"r²SCAN+rVV10": 0.73, "HSE06-D3(BJ)": 0.68, "optB88-vdW": 0.39, "rev-vdW-DF2": 0.9, "ωB97M-V": 0.65}, "agreement": "The slab's 5 methods with dispersion agree on the sign, and span 0.51 eV, or 70% of r²SCAN+rVV10's value."}, {"quantity": "barrier, from the bound precursor to the saddle", "eV": {"r²SCAN+rVV10": 1.62, "HSE06-D3(BJ)": 1.7, "optB88-vdW": 1.56, "rev-vdW-DF2": 1.6, "ωB97M-V": 1.7}, "agreement": "The slab's 5 methods with dispersion span 0.14 eV, or 9% of r²SCAN+rVV10's value."}, {"quantity": "that top less the same reaction's on the clean face, each from its own reactants apart, in its own cell and at its own best site, which needn't be the same one", "eV": {"r²SCAN+rVV10": 2.79, "HSE06-D3(BJ)": 2.73, "optB88-vdW": 2.4, "rev-vdW-DF2": 2.57, "ωB97M-V": 2.78}, "agreement": "The slab's 5 methods with dispersion agree on the sign, and span 0.39 eV, or 14% of r²SCAN+rVV10's value."}, {"quantity": "reaction energy with all the products on the surface, from the layer and the gas apart", "eV": {"r²SCAN+rVV10": -0.47, "HSE06-D3(BJ)": -0.51, "optB88-vdW": -0.83, "rev-vdW-DF2": -0.27, "ωB97M-V": -0.68}, "agreement": "The slab's 5 methods with dispersion agree on the sign, and span 0.56 eV, or 119% of r²SCAN+rVV10's value."}, {"quantity": "reaction energy with its last product in the gas, from the layer and the gas apart", "eV": {"r²SCAN+rVV10": -0.03, "HSE06-D3(BJ)": -0.2, "optB88-vdW": -0.36, "rev-vdW-DF2": 0.06, "ωB97M-V": -0.17}, "agreement": "The slab's 5 methods with dispersion disagree on the sign, and span 0.42 eV."}], "states": [{"state": "the top of the way in", "energy_eV": 0.58, "height_of_its_Hf_above_the_undisturbed_layer's_highest_heavy_atom_Å": 0.3, "other_changes_among_the_surface's_own_bonds": "Hf79–O81 and Hf84–O94 parted"}, {"state": "the reaction's top", "energy_eV": 0.73, "lengths_Å": {"H95–N153": 1.51, "Hf142–O94": 2.25, "O94–H95": 1.09, "Hf142–N153": 2.23}, "height_of_its_Hf_above_the_undisturbed_layer's_highest_heavy_atom_Å": -0.2, "other_changes_among_the_surface's_own_bonds": "Hf79–O81 and Hf84–O94 parted", "bonded_neighbours_Å": {"O94": "H95 1.09, Hf55 2.02, Hf142 2.25", "H95": "O94 1.09, Hf142 2.23", "Hf142": "N162 2.04, N144 2.06, N171 2.06, N153 2.23, H95 2.23, O94 2.25", "N153": "C152 1.46, C154 1.46, Hf142 2.23"}, "bader_charges_e": {"O94": -1.32, "H95": 0.58, "Hf142": 2.47, "N153": -1.23}, "gap_eV": {"r²SCAN+rVV10": 2.33, "HSE06-D3(BJ)": 3.3}, "dipole_e_Å": -0.07}, {"state": "the products on the surface", "energy_eV": -0.47, "lengths_Å": {"H95–N153": 1.02, "Hf142–O94": 2.03, "O94–H95": 2.55, "Hf142–N153": 2.42}, "height_of_its_Hf_above_the_undisturbed_layer's_highest_heavy_atom_Å": -0.1, "other_changes_among_the_surface's_own_bonds": "Hf79–O81 and Hf84–O94 parted", "bonded_neighbours_Å": {"O94": "Hf55 1.92, Hf142 2.03", "H95": "N153 1.02", "Hf142": "O94 2.03, N162 2.05, N171 2.07, N144 2.08, N153 2.42", "N153": "H95 1.02, C152 1.47, C154 1.47, Hf142 2.42"}, "bader_charges_e": {"O94": -1.29, "H95": 0.39, "Hf142": 2.5, "N153": -1.1}, "gap_eV": {"r²SCAN+rVV10": 2.16, "HSE06-D3(BJ)": 3.14}, "dipole_e_Å": -0.06}, {"state": "the surface without what leaves", "energy_eV": -0.03, "lengths_Å": {"Hf142–O94": 1.96}, "height_of_its_Hf_above_the_undisturbed_layer's_highest_heavy_atom_Å": -0.8, "other_changes_among_the_surface's_own_bonds": "Hf79–O81 and Hf84–O94 parted", "bonded_neighbours_Å": {"O94": "Hf142 1.96, Hf55 1.97", "Hf142": "O94 1.96, N162 2.03, N171 2.04, N144 2.06"}, "bader_charges_e": {"O94": -1.3, "Hf142": 2.47}, "gap_eV": {"r²SCAN+rVV10": 2.82, "HSE06-D3(BJ)": 3.82}, "dipole_e_Å": 0.19}], "notes_on_the_results": {"doubts": ["The search drew one of the face's own O atoms 2.0 Å up, and the energies include that. No barrier to that was calculated.", "The search drew one of the face's own O atoms 2.1 Å up in the products, and the energies include that. No barrier to that was calculated."]}}, {"sort": "a reaction in which the face's O–H bond parts", "equation": "Hf(NMe₂)₄ → HfC₈H₂₄N₄(H)*, with what it took from the face in brackets", "outcome": "DFT converged a saddle. On the way in between the inhibitors, the potential found no hump that lay above both its own top of the reaction and a level 1.1 eV under the gas.", "doubts": ["Some of these results are doubtful; see the notes after them."], "values": [{"quantity": "energy of the saddle, from the layer and the gas apart", "eV": {"r²SCAN+rVV10": -0.59, "HSE06-D3(BJ)": -0.59, "optB88-vdW": -0.79, "rev-vdW-DF2": -0.32, "ωB97M-V": -0.62}, "agreement": "The slab's 5 methods with dispersion agree on the sign, and span 0.47 eV, or 80% of r²SCAN+rVV10's value."}, {"quantity": "barrier, from the bound precursor to the saddle", "eV": {"r²SCAN+rVV10": 0.3, "HSE06-D3(BJ)": 0.43, "optB88-vdW": 0.38, "rev-vdW-DF2": 0.38, "ωB97M-V": 0.43}, "agreement": "The slab's 5 methods with dispersion span 0.13 eV, or 43% of r²SCAN+rVV10's value."}, {"quantity": "reaction energy with all the products on the surface, from the layer and the gas apart", "eV": {"r²SCAN+rVV10": -0.79, "HSE06-D3(BJ)": -0.82, "optB88-vdW": -1.09, "rev-vdW-DF2": -0.58, "ωB97M-V": -0.9}, "agreement": "The slab's 5 methods with dispersion agree on the sign, and span 0.51 eV, or 65% of r²SCAN+rVV10's value."}], "states": [{"state": "the reaction's top", "energy_eV": -0.59, "lengths_Å": {"N171–H95": 1.36, "O94–H95": 1.17}, "height_of_its_Hf_above_the_undisturbed_layer's_highest_heavy_atom_Å": -0.1, "bonded_neighbours_Å": {"O94": "H95 1.17, Hf84 2.09, Hf55 2.10", "H95": "O94 1.17", "N171": "C170 1.48, C172 1.48, Hf142 2.16"}, "bader_charges_e": {"O94": -1.32, "H95": 0.58, "N171": -1.21}, "gap_eV": {"r²SCAN+rVV10": 3.98, "HSE06-D3(BJ)": 4.6}, "dipole_e_Å": 0.92}, {"state": "the products on the surface", "energy_eV": -0.79, "lengths_Å": {"N171–H95": 1.05, "O94–H95": 1.84}, "height_of_its_Hf_above_the_undisturbed_layer's_highest_heavy_atom_Å": 0.1, "bonded_neighbours_Å": {"O94": "Hf55 2.02, Hf84 2.02", "H95": "N171 1.05", "N171": "H95 1.05, C172 1.48, C170 1.49, Hf142 2.23"}, "bader_charges_e": {"O94": -1.31, "H95": 0.48, "N171": -1.2}, "gap_eV": {"r²SCAN+rVV10": 3.76, "HSE06-D3(BJ)": 4.41}, "dipole_e_Å": 1.36}], "positions_Å": {"the reaction's top": "Hf55 4.12 4.98 16.96; Hf84 1.92 6.80 15.42; O94 2.76 6.54 17.31; H95 2.17 6.94 18.24; Hf142 0.92 6.98 21.19; C143 3.78 7.51 21.69; N144 2.64 6.77 22.21; C145 2.99 5.96 23.35; H146 4.21 8.19 22.44; H147 4.57 6.83 21.35; H148 3.50 8.11 20.82; H149 3.76 5.22 23.11; H150 2.11 5.42 23.72; H151 3.38 6.57 24.18; C152 -1.00 4.39 21.33; N153 -0.37 5.57 21.88; C154 -0.67 5.73 23.29; H155 -2.09 4.41 21.49; H156 -0.82 4.32 20.26; H157 -0.62 3.47 21.80; H158 -0.17 6.61 23.70; H159 -0.35 4.85 23.88; H160 -1.75 5.86 23.46; C161 0.97 9.87 22.22; N162 0.14 8.73 21.88; C163 -1.24 8.97 22.21; H164 2.02 9.70 21.96; H165 0.92 10.10 23.30; H166 0.64 10.78 21.68; H167 -1.64 9.85 21.68; H168 -1.87 8.12 21.94; H169 -1.38 9.16 23.29; C170 1.53 8.94 18.94; N171 1.29 7.49 19.12; C172 -0.04 7.10 18.61; H173 0.81 9.54 19.49; H174 2.54 9.18 19.28; H175 1.46 9.18 17.87; H176 0.04 6.27 17.89; H177 -0.73 6.76 19.41; H178 -0.54 7.93 18.12"}, "notes_on_the_results": {"doubts": ["Its saddle wasn't followed down to the reactants and the products.", "Its product has a HfC₈H₂₅N₄ with no bond to the face or the layer. Whether that would stay wasn't calculated."]}}, {"sort": "an attack across the Si–O bond that anchors the inhibitor", "equation": "O–[C₃H₉Si]* + Hf(NMe₂)₄ → O–Hf(NMe₂)₃* + [C₃H₉Si]NMe₂"}], "not_searched": ["The clean face's reaction Hf(NMe₂)₄ → Hf(NMe₂)₃* + NMe₂* wasn't searched here."], "rates": {"celsius": [150, 250, 350], "gas_pressure_Pa": 10, "log10_collisions_with_a_site_per_second": [4.1, 4.1, 4.0], "the_whole_molecule": {"vibrations": "estimated", "entropy_of_adsorption_J_per_mol_K_at_250_C_and_1_bar": -215, "desorption": {"log10_prefactor_per_second_at_250_C": 19.1, "arrhenius_activation_energy_eV_at_250_C": {"r²SCAN+rVV10": 0.78, "optB88-vdW": 1.05, "HSE06-D3(BJ)": 0.91, "ωB97M-V": 0.94}, "log10_rate_constant_per_second": {"r²SCAN+rVV10": [9.8, 11.6, 12.8], "rev-vdW-DF2": [12.1, "at once", "at once"], "optB88-vdW": [6.5, 9.0, 10.6], "HSE06-D3(BJ)": [8.3, 10.4, 11.8], "ωB97M-V": [7.9, 10.1, 11.5], "spread": [5.6, null, null]}}, "log10_share_of_sites_taken_if_it_did_not_react": {"r²SCAN+rVV10": [-5.7, -7.5, -8.7], "rev-vdW-DF2": [-7.9, -9.3, -10.3], "optB88-vdW": [-2.4, -4.9, -6.5], "HSE06-D3(BJ)": [-4.1, -6.3, -7.7], "ωB97M-V": [-3.8, -6.0, -7.5], "spread": [5.5, 4.4, 3.8]}}, "reactions": [{"equation": "O–H* + Hf(NMe₂)₄ → O–Hf(NMe₂)₃* + HNMe₂", "vibrations": "calculated and estimated", "over_its_transition_state_from_the_bound_molecule": {"log10_prefactor_per_second_at_250_C": 9.8, "arrhenius_activation_energy_eV_at_250_C": {"r²SCAN+rVV10": 1.54, "rev-vdW-DF2": 1.52, "optB88-vdW": 1.48, "HSE06-D3(BJ)": 1.62, "ωB97M-V": 1.62}, "log10_rate_constant_per_second": {"r²SCAN+rVV10": [-8.6, -5.1, -2.7], "rev-vdW-DF2": [-8.3, -4.9, -2.5], "optB88-vdW": [-7.8, -4.4, -2.2], "HSE06-D3(BJ)": [-9.5, -5.8, -3.3], "ωB97M-V": [-9.5, -5.8, -3.3], "spread": [1.7, 1.4, 1.1]}}, "log10_reverse_rate_constant_per_second": {"r²SCAN+rVV10": [0.7, 3.1, 4.8], "rev-vdW-DF2": [1.1, 3.4, 5.1], "optB88-vdW": [0.5, 3.0, 4.7], "HSE06-D3(BJ)": [0.9, 3.3, 4.9], "ωB97M-V": [-0.9, 1.9, 3.7], "spread": [2.0, 1.5, 1.4]}, "desorption_of_its_by_product": "at once", "log10_chance_that_a_colliding_molecule_reacts_before_it_leaves": {"r²SCAN+rVV10": [-18.4, -16.7, -15.5], "rev-vdW-DF2": [-20.4, -18.3, -16.8], "optB88-vdW": [-14.3, -13.4, -12.7], "HSE06-D3(BJ)": [-17.8, -16.2, -15.1], "ωB97M-V": [-17.5, -15.9, -14.8], "spread": [6.1, 4.9, 4.1]}, "log10_rate_per_site_per_second_if_it_were_the_only_reaction": {"r²SCAN+rVV10": [-14.3, -12.6, -11.4], "rev-vdW-DF2": [-16.3, -14.2, -12.8], "optB88-vdW": [-10.2, -9.3, -8.7], "HSE06-D3(BJ)": [-13.7, -12.1, -11.0], "ωB97M-V": [-13.3, -11.8, -10.8], "spread": [6.1, 4.9, 4.1]}}, {"equation": "Hf(NMe₂)₄ → HfC₈H₂₄N₄(H)*, with what it took from the face in brackets", "note": "By r²SCAN+rVV10 at 150 °C its product mostly falls back, so its rate rests on the assumed further step, and would be higher if that is quicker.", "vibrations": "calculated and estimated", "over_its_transition_state_from_the_bound_molecule": {"log10_prefactor_per_second_at_250_C": 11.2, "arrhenius_activation_energy_eV_at_250_C": {"r²SCAN+rVV10": 0.23, "rev-vdW-DF2": 0.3, "optB88-vdW": 0.3, "HSE06-D3(BJ)": 0.35, "ωB97M-V": 0.35}, "log10_rate_constant_per_second": {"r²SCAN+rVV10": [8.5, 9.0, 9.4], "rev-vdW-DF2": [7.6, 8.3, 8.8], "optB88-vdW": [7.6, 8.3, 8.8], "HSE06-D3(BJ)": [7.0, 7.8, 8.4], "ωB97M-V": [7.0, 7.8, 8.4], "spread": [1.5, 1.2, 1.0]}}, "log10_reverse_rate_constant_per_second": {"r²SCAN+rVV10": [12.8, 13.0, "at once"], "rev-vdW-DF2": [12.2, 12.5, 12.7], "optB88-vdW": [11.7, 12.1, 12.4], "HSE06-D3(BJ)": [12.4, 12.7, 12.9], "ωB97M-V": [11.9, 12.2, 12.5], "spread": [1.1, 0.9, null]}, "log10_rate_of_first_reaching_its_product_per_site_per_second": {"r²SCAN+rVV10": [2.8, 1.5, 0.6], "rev-vdW-DF2": [-0.3, -1.0, -1.5], "optB88-vdW": [4.1, 3.4, 2.3], "HSE06-D3(BJ)": [2.8, 1.5, 0.7], "ωB97M-V": [3.2, 1.8, 0.9], "spread": [4.4, 4.4, 3.8]}, "log10_rate_per_site_per_second_if_it_were_the_only_reaction": {"r²SCAN+rVV10": [-10.0, -11.5, -12.5], "rev-vdW-DF2": [-12.5, -13.5, -14.2], "optB88-vdW": [-6.4, -8.6, -10.1], "HSE06-D3(BJ)": [-9.6, -11.2, -12.2], "ωB97M-V": [-8.6, -10.4, -11.6], "spread": [6.1, 4.9, 4.1]}}, {"equation": "O–[C₃H₉Si]* + Hf(NMe₂)₄ → O–Hf(NMe₂)₃* + [C₃H₉Si]NMe₂, where the inhibitor's group is in square brackets", "vibrations": "calculated and estimated", "over_its_transition_state_from_the_bound_molecule": {"log10_prefactor_per_second_at_250_C": 7.2, "log10_rate_constant_per_second": {"r²SCAN+rVV10": [-14.4, -10.3, -7.5], "rev-vdW-DF2": [-14.9, -10.7, -7.8], "optB88-vdW": [-15.1, -10.8, -7.9], "HSE06-D3(BJ)": [-16.7, -12.1, -9.0], "ωB97M-V": [-13.8, -9.8, -7.0], "spread": [2.9, 2.3, 2.0]}}, "log10_rate_per_site_per_second_if_it_were_the_only_reaction": {"r²SCAN+rVV10": [-20.1, -17.8, -16.2], "rev-vdW-DF2": [-22.9, -20.0, -18.1], "optB88-vdW": [-17.5, -15.7, -14.4], "HSE06-D3(BJ)": [-20.8, -18.4, -16.7], "ωB97M-V": [-17.6, -15.8, -14.5], "spread": [5.4, 4.3, 3.7]}}]}}, "on_the_layer_with_one_molecule_missing": {"the_layer_alone": {"room_above_the_roomiest_site_Å": 4.4, "gap_eV": {"r²SCAN+rVV10": 4.3, "HSE06-D3(BJ)": 5.34}, "band_edges_from_the_vacuum_eV": {"r²SCAN+rVV10": {"highest_filled": -5.65, "lowest_empty": -1.34}, "HSE06-D3(BJ)": {"highest_filled": -6.35, "lowest_empty": -1.0}}, "dipole_e_Å": 0.5}, "binding": {"value": {"quantity": "adsorption energy of the whole precursor, which is negative where it binds", "eV": {"r²SCAN+rVV10": -1.01, "HSE06-D3(BJ)": -1.19, "optB88-vdW": -1.26, "rev-vdW-DF2": -0.83, "ωB97M-V": -1.13}, "agreement": "The slab's 5 methods with dispersion agree on the sign, and span 0.43 eV, or 43% of r²SCAN+rVV10's value."}, "held_by": "no bond or hydrogen bond, going by distances", "shortest_distances_Å": {"its C to the face's H": 2.3}, "height_of_its_Hf_above_the_undisturbed_layer's_highest_heavy_atom_Å": 0.3, "bader_charge_of_the_bound_molecule_e": 0.01}, "reactions": [{"sort": "exchange of its NMe₂ with the face's O–H", "equation": "O–H* + Hf(NMe₂)₄ → O–Hf(NMe₂)₃* + HNMe₂"}, {"sort": "a reaction in which the face's O–H bond parts", "equation": "Hf(NMe₂)₄ → HfC₈H₂₄N₄(H)*, with what it took from the face in brackets"}, {"sort": "an attack across the Si–O bond that anchors the inhibitor", "equation": "O–[C₃H₉Si]* + Hf(NMe₂)₄ → O–Hf(NMe₂)₃* + [C₃H₉Si]NMe₂"}, {"sort": "the reaction of a pose as DFT relaxed it", "equation": "Hf(NMe₂)₄ → its products* (H–N formed)"}], "not_searched": ["The clean face's reaction Hf(NMe₂)₄ → Hf(NMe₂)₃* + NMe₂* wasn't searched here."], "rates": {"celsius": [150, 250, 350], "gas_pressure_Pa": 10, "log10_collisions_with_a_site_per_second": [4.1, 4.1, 4.0], "the_whole_molecule": {"vibrations": "estimated", "entropy_of_adsorption_J_per_mol_K_at_250_C_and_1_bar": -215, "desorption": {"log10_prefactor_per_second_at_250_C": 19.1, "arrhenius_activation_energy_eV_at_250_C": {"r²SCAN+rVV10": 0.89, "rev-vdW-DF2": 0.72, "optB88-vdW": 1.15, "HSE06-D3(BJ)": 1.08, "ωB97M-V": 1.01}, "log10_rate_constant_per_second": {"r²SCAN+rVV10": [8.4, 10.5, 11.9], "rev-vdW-DF2": [10.6, 12.2, "at once"], "optB88-vdW": [5.4, 8.1, 9.8], "HSE06-D3(BJ)": [6.2, 8.7, 10.4], "ωB97M-V": [7.0, 9.3, 10.9], "spread": [5.2, 4.1, null]}}, "log10_share_of_sites_taken_if_it_did_not_react": {"r²SCAN+rVV10": [-4.3, -6.4, -7.8], "rev-vdW-DF2": [-6.4, -8.1, -9.2], "optB88-vdW": [-1.3, -4.0, -5.8], "HSE06-D3(BJ)": [-2.1, -4.6, -6.3], "ωB97M-V": [-2.9, -5.2, -6.8], "spread": [5.1, 4.1, 3.4]}}, "reactions": [{"equation": "O–H* + Hf(NMe₂)₄ → O–Hf(NMe₂)₃* + HNMe₂"}, {"equation": "Hf(NMe₂)₄ → HfC₈H₂₄N₄(H)*, with what it took from the face in brackets"}, {"equation": "O–[C₃H₉Si]* + Hf(NMe₂)₄ → O–Hf(NMe₂)₃* + [C₃H₉Si]NMe₂, where the inhibitor's group is in square brackets", "vibrations": "estimated", "over_its_transition_state_from_the_bound_molecule": {"log10_prefactor_per_second_at_250_C": 7.3, "log10_rate_constant_per_second": {"r²SCAN+rVV10": [-8.5, -5.4, -3.4], "rev-vdW-DF2": [-9.7, -6.4, -4.2], "optB88-vdW": [-9.6, -6.4, -4.2], "HSE06-D3(BJ)": [-11.3, -7.8, -5.3], "ωB97M-V": [-7.9, -5.0, -3.0], "spread": [3.4, 2.8, 2.3]}}, "log10_rate_per_site_per_second_if_it_were_the_only_reaction": {"r²SCAN+rVV10": [-12.8, -11.9, -11.2], "rev-vdW-DF2": [-16.1, -14.6, -13.5], "optB88-vdW": [-10.9, -10.4, -10.0], "HSE06-D3(BJ)": [-13.4, -12.4, -11.7], "ωB97M-V": [-10.8, -10.2, -9.8], "spread": [5.3, 4.4, 3.7]}}, {"equation": "Hf(NMe₂)₄ → its products* (H–N formed)"}]}}, "run_times": ["annealing of the layer with the learned potential PET-MAD and D3(BJ), 2 runs (129 to 141 atoms): 593 to 622 s each on 16 vCPUs (Intel Xeon).", "search for the precursor's poses on the layer with the learned potential PET-MAD and D3(BJ), 2 runs (166 to 178 atoms): 795 to 1,123 s each on 16 vCPUs (Intel Xeon).", "search for the precursor's reaction in the layer with the learned potential PET-MAD and D3(BJ), 6 runs (166 to 178 atoms): 1,817 to 4,117 s each on 16 vCPUs (AMD EPYC, Intel Xeon).", "r²SCAN+rVV10 relaxation of a molecule in the DFT code, with the learned potential PET-MAD choosing the steps (37 atoms): 101 s on 16 vCPUs (AMD EPYC).", "r²SCAN+rVV10 single point of a molecule in the DFT code, with a search for lower electronic states (37 atoms): 54 s on 16 vCPUs (AMD EPYC).", "r²SCAN+rVV10 relaxation, with the learned potential PET-MAD choosing the steps, 28 runs (129 to 178 atoms): 44 to 1,179 s each on 16 vCPUs (AMD EPYC, Intel Xeon).", "anneals by molecular dynamics, and relaxations with a learned potential, and not DFT, 10 runs (166 to 178 atoms): 61 to 190 s each on one shared H100.", "r²SCAN+rVV10 single point, with a search for lower electronic states, 24 runs (129 to 178 atoms): 114 to 1,125 s each on 16 vCPUs (AMD EPYC, Intel Xeon).", "r²SCAN+rVV10 search for a saddle in the DFT code, with the learned potential PET-MAD choosing the steps, 7 runs (166 to 178 atoms): 98 to 558 s each on 16 vCPUs (AMD EPYC, Intel Xeon).", "r²SCAN+rVV10 held relaxation, with the learned potential PET-MAD choosing the steps (178 atoms): 197 s on 16 vCPUs (Intel Xeon).", "r²SCAN+rVV10 relaxation of a molecule in the DFT code, with the learned potential PET-MAD choosing the steps, 3 runs (10 to 22 atoms): 20 to 46 s each on 8 vCPUs (AMD EPYC).", "r²SCAN+rVV10 single point of a molecule in the DFT code, with a search for lower electronic states, 3 runs (10 to 22 atoms): 21 to 36 s each on 8 vCPUs (AMD EPYC).", "rev-vdW-DF2 single point, with a search for lower electronic states, 4 runs (129 to 141 atoms): 57 to 128 s each on 16 vCPUs (AMD EPYC, Intel Xeon).", "optB88-vdW single point, with a search for lower electronic states, 4 runs (129 to 141 atoms): 68 to 237 s each on 16 vCPUs (AMD EPYC, Intel Xeon).", "HSE06-D3(BJ) single point, with a search for lower electronic states, 4 runs (129 to 141 atoms): 23 s each on one H100.", "ωB97M-V single point, with a search for lower electronic states, 4 runs (129 to 141 atoms): 49 to 60 s each on one H100.", "rev-vdW-DF2 single point of a molecule in the DFT code, with a search for lower electronic states (37 atoms): 31 s on 16 vCPUs (AMD EPYC).", "optB88-vdW single point of a molecule in the DFT code, with a search for lower electronic states (37 atoms): 23 s on 16 vCPUs (AMD EPYC).", "HSE06-D3(BJ) single point of a molecule in the DFT code, with a search for lower electronic states (37 atoms): 22 s on one H200.", "ωB97M-V single point of a molecule in the DFT code, with a search for lower electronic states (37 atoms): 55 s on one H200.", "rev-vdW-DF2 single point of a molecule in the DFT code, with a search for lower electronic states, 3 runs (10 to 22 atoms): 14 to 121 s each on 8 vCPUs (AMD EPYC, Intel Xeon).", "optB88-vdW single point of a molecule in the DFT code, with a search for lower electronic states, 3 runs (10 to 22 atoms): 15 to 111 s each on 8 vCPUs (AMD EPYC, Intel Xeon).", "HSE06-D3(BJ) single point of a molecule in the DFT code, with a search for lower electronic states (10 atoms): 18 s on 8 vCPUs (AMD EPYC).", "ωB97M-V single point of a molecule in the DFT code, with a search for lower electronic states (10 atoms): 42 s on 8 vCPUs (AMD EPYC).", "HSE06-D3(BJ) single point of a molecule in the DFT code, with a search for lower electronic states, 2 runs (22 atoms): 12 to 17 s each on one H100.", "ωB97M-V single point of a molecule in the DFT code, with a search for lower electronic states, 2 runs (22 atoms): 16 to 20 s each on one H100.", "rev-vdW-DF2 single points on 10 structures in the DFT code, with a search for lower electronic states, 2 runs (166 to 178 atoms): 886 to 2,203 s each on 16 vCPUs (Intel Xeon).", "optB88-vdW single points on 10 structures in the DFT code, with a search for lower electronic states, 2 runs (166 to 178 atoms): 1,365 to 2,203 s each on 16 vCPUs (Intel Xeon).", "HSE06-D3(BJ) single points on 10 structures in the DFT code, with a search for lower electronic states, 2 runs (166 to 178 atoms): 222 to 225 s each on one H100.", "ωB97M-V single points on 10 structures in the DFT code, with a search for lower electronic states (178 atoms): 31,532 s on 16 vCPUs (Intel Xeon).", "r²SCAN+rVV10 force constants by finite differences in the DFT code, 14 runs (37 to 178 atoms): 175 to 5,604 s each on 16 vCPUs (AMD EPYC, Intel Xeon).", "ωB97M-V single points on 10 structures in the DFT code, with a search for lower electronic states (166 atoms): 520 s on one H100."]}